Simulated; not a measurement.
{"formula": "Ba3Zr2S7", "space_group": "P4_2/mnm", "property": "the band gap in LAK, TASK, mTASK or HLE17, semilocal stand-ins for a hybrid", "method": {"name": "a meta-GGA made for gaps, starting from the crystal as relaxed in r²SCAN+rVV10", "program": "VASP 6.6.1", "settings": {"functional": "HLE17"}, "run_in": "HLE17", "in_general": "Each meta-GGA is self-consistent on the ground state's structure and magnetic order, without spin–orbit coupling. Against measured gaps, our mean signed errors for s–p semiconductors and for insulators over 4.5 eV were: TASK +0.1 and −0.5 eV, mTASK +0.4 and +0.5, LAK −0.2 and −2.4, HLE17 −0.3 and −1.7, and r²SCAN −0.6 and −2.5. All were low for oxides with empty d shells, and TASK averaged −0.7 in oxides and fluorides. VASP gives the levels, and our own scripts find the band edges. Any check in GPAW calls Libxc through a wrapper of our own for LAK and HLE17, and makes some of its PAW files afresh.", "caveats": ["HLE17's authors scaled its exchange and correlation empirically, partly to match semiconductors' measured band gaps, and this crystal may have been among those used."]}, "structure": {"cell": {"a": 7.094, "c": 25.373}, "sites": [["Ba", "4f", 0.2455, 0.2455, 0], ["Ba", "8j", 0.2624, 0.2624, 0.1813], ["Zr", "8j", 0.2506, 0.2506, 0.4002], ["S", "4e", 0, 0, 0.1111], ["S", "4e", 0, 0, 0.4176], ["S", "4g", 0.2087, 0.7913, 0], ["S", "8h", 0, 0.5, 0.0956], ["S", "8j", 0.2174, 0.2174, 0.3019]], "relaxed_in": "r²SCAN+rVV10", "starting_structure": "a measured one from the Crystallography Open Database"}, "values": {"band_gap_in_HLE17_in_eV": 1.13, "excess_of_the_least_direct_gap_over_the_band_gap_in_HLE17_in_eV": 0.07}, "notes_on_the_results": {"notes": ["Band gap in HLE17, by VASP, on the structure that r²SCAN+rVV10 gave: 1.13 eV, indirect, from M to Γ. The least direct gap is 1.20 eV, at Γ.", "Band gap in r²SCAN+rVV10 itself, by our DFT code in the ground state: 1.09 eV, indirect, from M to Γ."]}, "run_times": {"this_calculation": ["VASP, HLE17 ground state and band-edge search (48 atoms, 16 k-points): 1.9 h on 16 vCPUs (AMD EPYC)."]}}